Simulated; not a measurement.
{"material": "amorphous Hf₀.₉Be₀.₁O₁.₉ on 4H-SiC", "family": "amorphous insulators on GaN and silicon carbide", "design": {"channel": "4H-SiC", "host": "Hf", "guest": "Be", "share": 0.1, "nitrogen": 0}, "what": "one periodic stack of amorphous Hf₀.₉Be₀.₁O₁.₉ and 4H-SiC(0001), with two interfaces", "formula": "Be3Hf29C120H24O73Si120", "method": "Quenched from the melt with the learned potential PET-MAD, and partly relaxed in r²SCAN with the channel's inner planes held. The barriers use this stack's line-up, HSE06 edges for the channel, and dielectric-dependent PBE0 edges for the vibrating glass. The channel is two mirrored halves, whose backs are capped with hydrogen and face each other across a gap.", "check_against_measurements": {"summary": "Barriers for holes were compared with 18 photoemission values from three groups, mostly of simple oxides on GaN. A change of insulator within one group's values was 0.63 eV off, against 1.03 eV for predicting no change, but among the metal oxides alone it was hardly better than predicting no change. Barriers for electrons failed the same check (1.6 eV off, no better than no change), and oxynitrides, the interface's own dipole and the other properties are unchecked.", "properties": {"barrier for holes": {"bar": "missed, with an error in a change of 0.63 eV, where 0.5 was allowed and predicting no change gives 1.03", "least_change_taken_as_resolved": "0.65 eV"}}, "failed": {"barrier for electrons": "an error in a change of 1.63 eV, against a bar of 0.50 and 1.60 for predicting no change"}}, "known_limit": "Against 12 measured cases on GaN and SiC, ten of this method's conduction edges were within about 0.8 eV, as often high as low. MgO's was about 3 eV too low, and that of an oxide of Al and Ti 1.5 eV too high. So a change in the barrier for electrons between insulators was no better than predicting none.", "caveats": ["By our own rule, a cell is partly crystallised if its cations' strongest Bragg peak is over half a perfect crystal's. Glassy ones have 0.15 to 0.4 of it, and some lie between.", "The hybrid's gaps of these glasses can miss those of real films by about 2 eV either way. Silica's is 9.9 eV against a measured 8.9 (Afanas'ev and Stesmans, 2000), and MgO's barriers on GaN are 2.3 eV for holes and 0.1 for electrons, against a measured 1.2 and 2.8 (Supardan and colleagues, 2019)."], "against_photoemission": "This very pair wasn't compared. In the check's HfO₂ on 4H-SiC, the insulator's conduction edge over the channel's valence edge is 0.23 eV above one group's measured value, and the barrier for holes is 0.57 eV above one group's measured value. This design may miss by another amount.", "quench_ps": 13.8, "partly_crystallised": false, "strongest_bragg_peak_of_the_cations": 0.347, "barriers_ev": {"electrons": 0.926, "holes": 2.025}, "r2scan_gap_at_one_k_point_ev": 2.898, "largest_force_left_ev_angstrom": 0.17, "structure_from_learned_potential": {"lattice_angstrom": [[9.228, 5.328, 0.0], [-9.228, 5.328, 0.0], [0.0, 0.0, 43.7]], "sites_fractional": [["Si", 0.9994, 0.5006, 0.6259], ["Si", 0.1678, 0.8312, 0.6263], ["Si", 0.9986, 0.9948, 0.6271], ["Si", 0.1641, 0.3292, 0.6297], ["Si", 0.3323, 0.6652, 0.6284], ["Si", 0.3305, 0.1639, 0.6283], ["Si", 0.4969, 0.4987, 0.6262], ["Si", 0.6638, 0.8309, 0.6279], ["Si", 0.4996, 0.0055, 0.6305], ["Si", 0.6628, 0.3345, 0.6289], ["Si", 0.8317, 0.6653, 0.6246], ["Si", 0.8321, 0.1659, 0.6265], ["C", 0.168, 0.6655, 0.6123], ["C", 0.3337, 0.0003, 0.6134], ["C", 0.1645, 0.1644, 0.6138], ["C", 0.3292, 0.4976, 0.6137], ["C", 0.4983, 0.8355, 0.6148], ["C", 0.4966, 0.3308, 0.6131], ["C", 0.6646, 0.6662, 0.6121], ["C", 0.8321, 0.9974, 0.6135], ["C", 0.6652, 0.1686, 0.614], ["C", 0.8301, 0.4971, 0.6127], ["C", 0.9999, 0.8312, 0.6119], ["C", 0.0003, 0.3324, 0.6133], ["Si", 0.1674, 0.6666, 0.5694], ["Si", 0.334, 0.0003, 0.57], ["Si", 0.1665, 0.1666, 0.57], ["Si", 0.332, 0.4993, 0.57], ["Si", 0.4994, 0.8341, 0.5705], ["Si", 0.4993, 0.3324, 0.5698], ["Si", 0.6661, 0.6668, 0.5692], ["Si", 0.833, 0.9993, 0.5698], ["Si", 0.6659, 0.167, 0.5702], ["Si", 0.8322, 0.4988, 0.5694], ["Si", 0.0003, 0.8334, 0.5691], ["Si", 0.0006, 0.3332, 0.5698], ["C", 0.1667, 0.5, 0.5552], ["C", 0.3333, 0.8333, 0.5552], ["C", 0.1667, 1.0, 0.5552], ["C", 0.3333, 0.3333, 0.5552], ["C", 0.5, 0.6667, 0.5552], ["C", 0.5, 0.1667, 0.5552], ["C", 0.6667, 0.5, 0.5552], ["C", 0.8333, 0.8333, 0.5552], ["C", 0.6667, 1.0, 0.5552], ["C", 0.8333, 0.3333, 0.5552], ["C", 0.0, 0.6667, 0.5552], ["C", 0.0, 0.1667, 0.5552], ["Si", 0.1667, 0.5, 0.5119], ["Si", 0.3333, 0.8333, 0.5119], ["Si", 0.1667, 1.0, 0.5119], ["Si", 0.3333, 0.3333, 0.5119], ["Si", 0.5, 0.6667, 0.5119], ["Si", 0.5, 0.1667, 0.5119], ["Si", 0.6667, 0.5, 0.5119], ["Si", 0.8333, 0.8333, 0.5119], ["Si", 0.6667, 1.0, 0.5119], ["Si", 0.8333, 0.3333, 0.5119], ["Si", 0.0, 0.6667, 0.5119], ["Si", 0.0, 0.1667, 0.5119], ["C", 0.1667, 0.6667, 0.4974], ["C", 0.3333, 0.0, 0.4974], ["C", 0.1667, 0.1667, 0.4974], ["C", 0.3333, 0.5, 0.4974], ["C", 0.5, 0.8333, 0.4974], ["C", 0.5, 0.3333, 0.4974], ["C", 0.6667, 0.6667, 0.4974], ["C", 0.8333, 0.0, 0.4974], ["C", 0.6667, 0.1667, 0.4974], ["C", 0.8333, 0.5, 0.4974], ["C", 0.0, 0.8333, 0.4974], ["C", 0.0, 0.3333, 0.4974], ["Si", 0.1667, 0.6667, 0.4542], ["Si", 0.3333, 0.0, 0.4542], ["Si", 0.1667, 0.1667, 0.4542], ["Si", 0.3333, 0.5, 0.4542], ["Si", 0.5, 0.8333, 0.4542], ["Si", 0.5, 0.3333, 0.4542], ["Si", 0.6667, 0.6667, 0.4542], ["Si", 0.8333, 0.0, 0.4542], ["Si", 0.6667, 0.1667, 0.4542], ["Si", 0.8333, 0.5, 0.4542], ["Si", 0.0, 0.8333, 0.4542], ["Si", 0.0, 0.3333, 0.4542], ["C", 1.0, 0.5, 0.44], ["C", 0.1667, 0.8333, 0.44], ["C", 0.0, 0.0, 0.44], ["C", 0.1667, 0.3333, 0.44], ["C", 0.3333, 0.6667, 0.44], ["C", 0.3333, 0.1667, 0.44], ["C", 0.5, 0.5, 0.44], ["C", 0.6667, 0.8333, 0.44], ["C", 0.5, 1.0, 0.44], ["C", 0.6667, 0.3333, 0.44], ["C", 0.8333, 0.6667, 0.44], ["C", 0.8333, 0.1667, 0.44], ["Si", 1.0, 0.5, 0.3966], ["Si", 0.1667, 0.8333, 0.3966], ["Si", 0.0, 0.0, 0.3966], ["Si", 0.1667, 0.3333, 0.3966], ["Si", 0.3333, 0.6667, 0.3966], ["Si", 0.3333, 0.1667, 0.3966], ["Si", 0.5, 0.5, 0.3966], ["Si", 0.6667, 0.8333, 0.3966], ["Si", 0.5, 1.0, 0.3966], ["Si", 0.6667, 0.3333, 0.3966], ["Si", 0.8333, 0.6667, 0.3966], ["Si", 0.8333, 0.1667, 0.3966], ["C", 0.1667, 0.6667, 0.3822], ["C", 0.3333, 0.0, 0.3822], ["C", 0.1667, 0.1667, 0.3822], ["C", 0.3333, 0.5, 0.3822], ["C", 0.5, 0.8333, 0.3822], ["C", 0.5, 0.3333, 0.3822], ["C", 0.6667, 0.6667, 0.3822], ["C", 0.8333, 0.0, 0.3822], ["C", 0.6667, 0.1667, 0.3822], ["C", 0.8333, 0.5, 0.3822], ["C", 0.0, 0.8333, 0.3822], ["C", 0.0, 0.3333, 0.3822], ["H", 0.1667, 0.6667, 0.3577], ["H", 0.3333, 0.0, 0.3577], ["H", 0.1667, 0.1667, 0.3577], ["H", 0.3333, 0.5, 0.3577], ["H", 0.5, 0.8333, 0.3577], ["H", 0.5, 0.3333, 0.3577], ["H", 0.6667, 0.6667, 0.3577], ["H", 0.8333, 0.0, 0.3577], ["H", 0.6667, 0.1667, 0.3577], ["H", 0.8333, 0.5, 0.3577], ["H", 0.0, 0.8333, 0.3577], ["H", 0.0, 0.3333, 0.3577], ["Si", 0.0036, 0.5032, 0.9986], ["Si", 0.1657, 0.8368, 0.9989], ["Si", 0.9982, 0.0034, 0.0005], ["Si", 0.1736, 0.3438, 0.0017], ["Si", 0.3381, 0.6761, 0.9992], ["Si", 0.3346, 0.1709, 0.001], ["Si", 0.5006, 0.506, 0.0011], ["Si", 0.6672, 0.8393, 0.0013], ["Si", 0.5025, 0.0066, 0.9997], ["Si", 0.667, 0.3364, 0.9991], ["Si", 0.8318, 0.6738, 0.9983], ["Si", 0.8376, 0.1729, 0.9996], ["C", 0.1679, 0.6708, 0.0133], ["C", 0.3337, 0.0027, 0.0138], ["C", 0.1675, 0.1709, 0.0142], ["C", 0.3366, 0.5095, 0.0154], ["C", 0.5015, 0.8401, 0.0145], ["C", 0.5012, 0.3371, 0.0145], ["C", 0.6679, 0.6721, 0.0147], ["C", 0.8342, 0.0051, 0.0147], ["C", 0.6695, 0.1712, 0.0139], ["C", 0.8355, 0.5053, 0.0119], ["C", 0.0003, 0.8369, 0.0138], ["C", 0.0028, 0.3385, 0.0146], ["Si", 0.1667, 0.6671, 0.0571], ["Si", 0.3332, 0.0, 0.0574], ["Si", 0.1668, 0.1672, 0.0577], ["Si", 0.3339, 0.5021, 0.058], ["Si", 0.5, 0.8343, 0.0577], ["Si", 0.5003, 0.3338, 0.0576], ["Si", 0.6671, 0.6676, 0.0577], ["Si", 0.8335, 0.0009, 0.0578], ["Si", 0.6671, 0.1673, 0.0573], ["Si", 0.8339, 0.5011, 0.0566], ["Si", 0.9999, 0.8335, 0.0573], ["Si", 0.0002, 0.3344, 0.0577], ["C", 0.1667, 0.5, 0.0719], ["C", 0.3333, 0.8333, 0.0719], ["C", 0.1667, 1.0, 0.0719], ["C", 0.3333, 0.3333, 0.0719], ["C", 0.5, 0.6667, 0.0719], ["C", 0.5, 0.1667, 0.0719], ["C", 0.6667, 0.5, 0.0719], ["C", 0.8333, 0.8333, 0.0719], ["C", 0.6667, 1.0, 0.0719], ["C", 0.8333, 0.3333, 0.0719], ["C", 0.0, 0.6667, 0.0719], ["C", 0.0, 0.1667, 0.0719], ["Si", 0.1667, 0.5, 0.1152], ["Si", 0.3333, 0.8333, 0.1152], ["Si", 0.1667, 1.0, 0.1152], ["Si", 0.3333, 0.3333, 0.1152], ["Si", 0.5, 0.6667, 0.1152], ["Si", 0.5, 0.1667, 0.1152], ["Si", 0.6667, 0.5, 0.1152], ["Si", 0.8333, 0.8333, 0.1152], ["Si", 0.6667, 1.0, 0.1152], ["Si", 0.8333, 0.3333, 0.1152], ["Si", 0.0, 0.6667, 0.1152], ["Si", 0.0, 0.1667, 0.1152], ["C", 0.1667, 0.6667, 0.1297], ["C", 0.3333, 0.0, 0.1297], ["C", 0.1667, 0.1667, 0.1297], ["C", 0.3333, 0.5, 0.1297], ["C", 0.5, 0.8333, 0.1297], ["C", 0.5, 0.3333, 0.1297], ["C", 0.6667, 0.6667, 0.1297], ["C", 0.8333, 0.0, 0.1297], ["C", 0.6667, 0.1667, 0.1297], ["C", 0.8333, 0.5, 0.1297], ["C", 0.0, 0.8333, 0.1297], ["C", 0.0, 0.3333, 0.1297], ["Si", 0.1667, 0.6667, 0.1729], ["Si", 0.3333, 0.0, 0.1729], ["Si", 0.1667, 0.1667, 0.1729], ["Si", 0.3333, 0.5, 0.1729], ["Si", 0.5, 0.8333, 0.1729], ["Si", 0.5, 0.3333, 0.1729], ["Si", 0.6667, 0.6667, 0.1729], ["Si", 0.8333, 0.0, 0.1729], ["Si", 0.6667, 0.1667, 0.1729], ["Si", 0.8333, 0.5, 0.1729], ["Si", 0.0, 0.8333, 0.1729], ["Si", 0.0, 0.3333, 0.1729], ["C", 1.0, 0.5, 0.1871], ["C", 0.1667, 0.8333, 0.1871], ["C", 0.0, 0.0, 0.1871], ["C", 0.1667, 0.3333, 0.1871], ["C", 0.3333, 0.6667, 0.1871], ["C", 0.3333, 0.1667, 0.1871], ["C", 0.5, 0.5, 0.1871], ["C", 0.6667, 0.8333, 0.1871], ["C", 0.5, 1.0, 0.1871], ["C", 0.6667, 0.3333, 0.1871], ["C", 0.8333, 0.6667, 0.1871], ["C", 0.8333, 0.1667, 0.1871], ["Si", 1.0, 0.5, 0.2305], ["Si", 0.1667, 0.8333, 0.2305], ["Si", 0.0, 0.0, 0.2305], ["Si", 0.1667, 0.3333, 0.2305], ["Si", 0.3333, 0.6667, 0.2305], ["Si", 0.3333, 0.1667, 0.2305], ["Si", 0.5, 0.5, 0.2305], ["Si", 0.6667, 0.8333, 0.2305], ["Si", 0.5, 1.0, 0.2305], ["Si", 0.6667, 0.3333, 0.2305], ["Si", 0.8333, 0.6667, 0.2305], ["Si", 0.8333, 0.1667, 0.2305], ["C", 0.1667, 0.6667, 0.2449], ["C", 0.3333, 0.0, 0.2449], ["C", 0.1667, 0.1667, 0.2449], ["C", 0.3333, 0.5, 0.2449], ["C", 0.5, 0.8333, 0.2449], ["C", 0.5, 0.3333, 0.2449], ["C", 0.6667, 0.6667, 0.2449], ["C", 0.8333, 0.0, 0.2449], ["C", 0.6667, 0.1667, 0.2449], ["C", 0.8333, 0.5, 0.2449], ["C", 0.0, 0.8333, 0.2449], ["C", 0.0, 0.3333, 0.2449], ["H", 0.1667, 0.6667, 0.2694], ["H", 0.3333, 0.0, 0.2694], ["H", 0.1667, 0.1667, 0.2694], ["H", 0.3333, 0.5, 0.2694], ["H", 0.5, 0.8333, 0.2694], ["H", 0.5, 0.3333, 0.2694], ["H", 0.6667, 0.6667, 0.2694], ["H", 0.8333, 0.0, 0.2694], ["H", 0.6667, 0.1667, 0.2694], ["H", 0.8333, 0.5, 0.2694], ["H", 0.0, 0.8333, 0.2694], ["H", 0.0, 0.3333, 0.2694], ["O", 0.3979, 0.0, 0.7308], ["Hf", 0.5699, 0.6239, 0.8704], ["Hf", 0.1734, 0.4808, 0.8653], ["O", 0.6524, 0.3217, 0.962], ["Hf", 0.9724, 0.7696, 0.8759], ["O", 0.6527, 0.8199, 0.6653], ["O", 0.4639, 0.3864, 0.7863], ["O", 0.8214, 0.682, 0.7213], ["O", 0.3174, 0.2246, 0.7219], ["Hf", 0.7615, 0.1214, 0.8718], ["O", 0.1708, 0.8901, 0.8514], ["O", 0.353, 0.8221, 0.9064], ["O", 0.8315, 0.6643, 0.6626], ["O", 0.3867, 0.9222, 0.786], ["Hf", 0.3729, 0.2962, 0.8274], ["Hf", 0.3667, 0.456, 0.9278], ["O", 0.1884, 0.5085, 0.9144], ["Hf", 0.1378, 0.1407, 0.6966], ["O", 0.0346, 0.4504, 0.8292], ["O", 0.9887, 0.1481, 0.7247], ["O", 0.1591, 0.3147, 0.6675], ["Hf", 0.37, 0.9715, 0.8716], ["O", 0.1554, 0.2402, 0.9162], ["Hf", 0.5715, 0.04, 0.76], ["O", 0.6889, 0.6769, 0.7886], ["O", 0.0062, 0.5119, 0.663], ["O", 0.6674, 0.8523, 0.9635], ["O", 0.8407, 0.0593, 0.8389], ["O", 0.0761, 0.681, 0.7189], ["Hf", 0.1731, 0.6839, 0.9325], ["O", 0.9747, 0.3117, 0.7767], ["Hf", 0.5402, 0.889, 0.9297], ["O", 0.0043, 0.9795, 0.6651], ["O", 0.6362, 0.19, 0.7931], ["O", 0.649, 0.3456, 0.6672], ["O", 0.1601, 0.831, 0.961], ["Be", 0.5446, 0.5549, 0.8023], ["O", 0.9868, 0.9076, 0.9077], ["O", 0.363, 0.4833, 0.8802], ["O", 0.9278, 0.9152, 0.7823], ["O", 0.9421, 0.2874, 0.8908], ["Hf", 0.1844, 0.4581, 0.7942], ["Hf", 0.1381, 0.5535, 0.6971], ["O", 0.5754, 0.0925, 0.9025], ["Hf", 0.5054, 0.2044, 0.9309], ["O", 0.5041, 0.5055, 0.6633], ["Hf", 0.7784, 0.802, 0.9298], ["Hf", 0.0173, 0.3164, 0.9339], ["O", 0.5452, 0.6875, 0.9164], ["O", 0.4153, 0.5923, 0.7975], ["O", 0.9918, 0.3747, 0.7178], ["O", 0.7612, 0.6732, 0.8918], ["Hf", 0.1544, 0.0684, 0.9314], ["O", 0.8305, 0.1622, 0.6637], ["Hf", 0.8182, 0.1604, 0.7069], ["Be", 0.5775, 0.1524, 0.8294], ["O", 0.3478, 0.6981, 0.9614], ["Hf", 0.4154, 0.4104, 0.744], ["O", 0.1632, 0.8233, 0.6633], ["Hf", 0.4248, 0.7802, 0.8128], ["Hf", 0.858, 0.695, 0.7665], ["O", 0.9071, 0.8216, 0.8369], ["Hf", 0.769, 0.8875, 0.8115], ["O", 0.3308, 0.6602, 0.6668], ["O", 0.4404, 0.1659, 0.8458], ["O", 0.7347, 0.262, 0.845], ["O", 0.2254, 0.6563, 0.7845], ["O", 0.3255, 0.7023, 0.7243], ["O", 0.5062, 0.013, 0.9616], ["O", 0.4753, 0.3569, 0.9139], ["O", 0.293, 0.6784, 0.8494], ["O", 0.8207, 0.6931, 0.9613], ["Hf", 0.8461, 0.356, 0.8041], ["O", 0.1021, 0.9585, 0.7188], ["O", 0.1892, 0.3616, 0.9645], ["O", 0.3269, 0.1597, 0.6664], ["O", 0.2179, 0.3934, 0.7513], ["O", 0.0801, 0.7977, 0.7771], ["O", 0.5029, 0.0292, 0.668], ["O", 0.3072, 0.0548, 0.9073], ["O", 0.2177, 0.1342, 0.8042], ["Hf", 0.6588, 0.534, 0.6917], ["O", 0.6692, 0.1989, 0.7255], ["O", 0.9909, 0.9997, 0.9628], ["O", 0.2218, 0.366, 0.8329], ["O", 0.53, 0.6025, 0.7192], ["O", 0.595, 0.7732, 0.8414], ["O", 0.6219, 0.9116, 0.7871], ["O", 0.8576, 0.1873, 0.9623], ["O", 0.3305, 0.1631, 0.9627], ["O", 0.5755, 0.3794, 0.7224], ["O", 0.8413, 0.5187, 0.7854], ["Be", 0.0453, 0.303, 0.7438], ["O", 0.7326, 0.9614, 0.9069], ["Hf", 0.2414, 0.8024, 0.7513], ["Hf", 0.0926, 0.932, 0.8098], ["Hf", 0.5137, 0.7663, 0.7002], ["O", 0.492, 0.5084, 0.9646], ["O", 0.0215, 0.4999, 0.9602], ["O", 0.6493, 0.9504, 0.7233], ["Hf", 0.4822, 0.1708, 0.6996], ["Hf", 0.0079, 0.7965, 0.6921], ["O", 0.556, 0.4936, 0.8368], ["O", 0.5263, 0.9837, 0.8435], ["O", 0.0468, 0.6559, 0.8967]]}, "structure_after_r2scan": {"lattice_angstrom": [[9.228, 5.328, 0.0], [-9.228, 5.328, 0.0], [0.0, 0.0, 43.7]], "sites_fractional": [["Si", 0.9996, 0.5019, 0.6265], ["Si", 0.1661, 0.8337, 0.6262], ["Si", 0.9966, 0.9994, 0.6268], ["Si", 0.1659, 0.3345, 0.6286], ["Si", 0.3327, 0.6664, 0.6275], ["Si", 0.3291, 0.1625, 0.6296], ["Si", 0.4994, 0.5039, 0.6266], ["Si", 0.6653, 0.8354, 0.628], ["Si", 0.4982, 0.0017, 0.6285], ["Si", 0.663, 0.3319, 0.6274], ["Si", 0.8299, 0.665, 0.6253], ["Si", 0.8308, 0.1666, 0.626], ["C", 0.1669, 0.667, 0.6126], ["C", 0.3324, 0.0007, 0.6131], ["C", 0.1658, 0.1673, 0.6141], ["C", 0.3318, 0.4999, 0.6129], ["C", 0.4984, 0.8347, 0.6137], ["C", 0.4958, 0.3327, 0.6141], ["C", 0.6659, 0.6692, 0.6124], ["C", 0.8312, 0.9998, 0.6126], ["C", 0.6641, 0.167, 0.6128], ["C", 0.8313, 0.4983, 0.6127], ["C", 0.9977, 0.8326, 0.6125], ["C", 0.9996, 0.3345, 0.6133], ["Si", 0.1672, 0.6668, 0.5695], ["Si", 0.3335, 0.0004, 0.5699], ["Si", 0.1671, 0.1672, 0.5702], ["Si", 0.3328, 0.4996, 0.5697], ["Si", 0.4996, 0.8337, 0.5701], ["Si", 0.4985, 0.3326, 0.5702], ["Si", 0.6666, 0.6675, 0.5694], ["Si", 0.8326, 0.9994, 0.5696], ["Si", 0.6658, 0.1666, 0.5697], ["Si", 0.8329, 0.4991, 0.5694], ["Si", 0.9995, 0.8332, 0.5694], ["Si", 0.0002, 0.3337, 0.5698], ["C", 0.1667, 0.5, 0.5552], ["C", 0.3333, 0.8333, 0.5552], ["C", 0.1667, 1.0, 0.5552], ["C", 0.3333, 0.3333, 0.5552], ["C", 0.5, 0.6667, 0.5552], ["C", 0.5, 0.1667, 0.5552], ["C", 0.6667, 0.5, 0.5552], ["C", 0.8333, 0.8333, 0.5552], ["C", 0.6667, 1.0, 0.5552], ["C", 0.8333, 0.3333, 0.5552], ["C", 0.0, 0.6667, 0.5552], ["C", 0.0, 0.1667, 0.5552], ["Si", 0.1667, 0.5, 0.5119], ["Si", 0.3333, 0.8333, 0.5119], ["Si", 0.1667, 1.0, 0.5119], ["Si", 0.3333, 0.3333, 0.5119], ["Si", 0.5, 0.6667, 0.5119], ["Si", 0.5, 0.1667, 0.5119], ["Si", 0.6667, 0.5, 0.5119], ["Si", 0.8333, 0.8333, 0.5119], ["Si", 0.6667, 1.0, 0.5119], ["Si", 0.8333, 0.3333, 0.5119], ["Si", 0.0, 0.6667, 0.5119], ["Si", 0.0, 0.1667, 0.5119], ["C", 0.1667, 0.6667, 0.4974], ["C", 0.3333, 0.0, 0.4974], ["C", 0.1667, 0.1667, 0.4974], ["C", 0.3333, 0.5, 0.4974], ["C", 0.5, 0.8333, 0.4974], ["C", 0.5, 0.3333, 0.4974], ["C", 0.6667, 0.6667, 0.4974], ["C", 0.8333, 0.0, 0.4974], ["C", 0.6667, 0.1667, 0.4974], ["C", 0.8333, 0.5, 0.4974], ["C", 0.0, 0.8333, 0.4974], ["C", 0.0, 0.3333, 0.4974], ["Si", 0.1667, 0.6667, 0.4542], ["Si", 0.3333, 0.0, 0.4542], ["Si", 0.1667, 0.1667, 0.4542], ["Si", 0.3333, 0.5, 0.4542], ["Si", 0.5, 0.8333, 0.4542], ["Si", 0.5, 0.3333, 0.4542], ["Si", 0.6667, 0.6667, 0.4542], ["Si", 0.8333, 0.0, 0.4542], ["Si", 0.6667, 0.1667, 0.4542], ["Si", 0.8333, 0.5, 0.4542], ["Si", 0.0, 0.8333, 0.4542], ["Si", 0.0, 0.3333, 0.4542], ["C", 1.0, 0.5, 0.44], ["C", 0.1667, 0.8333, 0.44], ["C", 0.0, 0.0, 0.44], ["C", 0.1667, 0.3333, 0.44], ["C", 0.3333, 0.6667, 0.44], ["C", 0.3333, 0.1667, 0.44], ["C", 0.5, 0.5, 0.44], ["C", 0.6667, 0.8333, 0.44], ["C", 0.5, 1.0, 0.44], ["C", 0.6667, 0.3333, 0.44], ["C", 0.8333, 0.6667, 0.44], ["C", 0.8333, 0.1667, 0.44], ["Si", 1.0, 0.5, 0.3966], ["Si", 0.1667, 0.8333, 0.3966], ["Si", 0.0, 0.0, 0.3966], ["Si", 0.1667, 0.3333, 0.3966], ["Si", 0.3333, 0.6667, 0.3966], ["Si", 0.3333, 0.1667, 0.3966], ["Si", 0.5, 0.5, 0.3966], ["Si", 0.6667, 0.8333, 0.3966], ["Si", 0.5, 1.0, 0.3966], ["Si", 0.6667, 0.3333, 0.3966], ["Si", 0.8333, 0.6667, 0.3966], ["Si", 0.8333, 0.1667, 0.3966], ["C", 0.1667, 0.6667, 0.3822], ["C", 0.3333, 0.0, 0.3822], ["C", 0.1667, 0.1667, 0.3822], ["C", 0.3333, 0.5, 0.3822], ["C", 0.5, 0.8333, 0.3822], ["C", 0.5, 0.3333, 0.3822], ["C", 0.6667, 0.6667, 0.3822], ["C", 0.8333, 0.0, 0.3822], ["C", 0.6667, 0.1667, 0.3822], ["C", 0.8333, 0.5, 0.3822], ["C", 0.0, 0.8333, 0.3822], ["C", 0.0, 0.3333, 0.3822], ["H", 0.1667, 0.6667, 0.3577], ["H", 0.3333, 0.0, 0.3577], ["H", 0.1667, 0.1667, 0.3577], ["H", 0.3333, 0.5, 0.3577], ["H", 0.5, 0.8333, 0.3577], ["H", 0.5, 0.3333, 0.3577], ["H", 0.6667, 0.6667, 0.3577], ["H", 0.8333, 0.0, 0.3577], ["H", 0.6667, 0.1667, 0.3577], ["H", 0.8333, 0.5, 0.3577], ["H", 0.0, 0.8333, 0.3577], ["H", 0.0, 0.3333, 0.3577], ["Si", 0.0027, 0.4962, 0.9987], ["Si", 0.1654, 0.8312, 0.9984], ["Si", 0.9992, 0.999, 0.0008], ["Si", 0.1732, 0.3377, 0.0018], ["Si", 0.3383, 0.6702, 0.9994], ["Si", 0.3352, 0.166, 0.0005], ["Si", 0.5008, 0.4999, 0.0011], ["Si", 0.6672, 0.8328, 0.0011], ["Si", 0.5025, 0.0008, 0.9996], ["Si", 0.6663, 0.3308, 0.9988], ["Si", 0.8321, 0.6684, 0.9986], ["Si", 0.8366, 0.1669, 0.9998], ["C", 0.1677, 0.6659, 0.013], ["C", 0.3335, 0.998, 0.0134], ["C", 0.1686, 0.1668, 0.0143], ["C", 0.3367, 0.5043, 0.0152], ["C", 0.5018, 0.8351, 0.0144], ["C", 0.5012, 0.3322, 0.0144], ["C", 0.6676, 0.6667, 0.0148], ["C", 0.8338, 0.9998, 0.0145], ["C", 0.6691, 0.1665, 0.0139], ["C", 0.8351, 0.5, 0.0118], ["C", 0.0009, 0.8324, 0.0138], ["C", 0.0025, 0.333, 0.0146], ["Si", 0.1666, 0.6664, 0.057], ["Si", 0.3331, 0.9992, 0.0572], ["Si", 0.1671, 0.1665, 0.0577], ["Si", 0.3339, 0.5013, 0.058], ["Si", 0.5001, 0.8336, 0.0576], ["Si", 0.5002, 0.3328, 0.0575], ["Si", 0.6669, 0.6667, 0.0577], ["Si", 0.8332, 1.0, 0.0577], ["Si", 0.667, 0.1665, 0.0573], ["Si", 0.8337, 0.5, 0.0565], ["Si", 0.0001, 0.8327, 0.0572], ["Si", 0.0002, 0.3334, 0.0577], ["C", 0.1667, 0.5, 0.0719], ["C", 0.3333, 0.8333, 0.0719], ["C", 0.1667, 1.0, 0.0719], ["C", 0.3333, 0.3333, 0.0719], ["C", 0.5, 0.6667, 0.0719], ["C", 0.5, 0.1667, 0.0719], ["C", 0.6667, 0.5, 0.0719], ["C", 0.8333, 0.8333, 0.0719], ["C", 0.6667, 1.0, 0.0719], ["C", 0.8333, 0.3333, 0.0719], ["C", 0.0, 0.6667, 0.0719], ["C", 0.0, 0.1667, 0.0719], ["Si", 0.1667, 0.5, 0.1152], ["Si", 0.3333, 0.8333, 0.1152], ["Si", 0.1667, 1.0, 0.1152], ["Si", 0.3333, 0.3333, 0.1152], ["Si", 0.5, 0.6667, 0.1152], ["Si", 0.5, 0.1667, 0.1152], ["Si", 0.6667, 0.5, 0.1152], ["Si", 0.8333, 0.8333, 0.1152], ["Si", 0.6667, 1.0, 0.1152], ["Si", 0.8333, 0.3333, 0.1152], ["Si", 0.0, 0.6667, 0.1152], ["Si", 0.0, 0.1667, 0.1152], ["C", 0.1667, 0.6667, 0.1297], ["C", 0.3333, 0.0, 0.1297], ["C", 0.1667, 0.1667, 0.1297], ["C", 0.3333, 0.5, 0.1297], ["C", 0.5, 0.8333, 0.1297], ["C", 0.5, 0.3333, 0.1297], ["C", 0.6667, 0.6667, 0.1297], ["C", 0.8333, 0.0, 0.1297], ["C", 0.6667, 0.1667, 0.1297], ["C", 0.8333, 0.5, 0.1297], ["C", 0.0, 0.8333, 0.1297], ["C", 0.0, 0.3333, 0.1297], ["Si", 0.1667, 0.6667, 0.1729], ["Si", 0.3333, 0.0, 0.1729], ["Si", 0.1667, 0.1667, 0.1729], ["Si", 0.3333, 0.5, 0.1729], ["Si", 0.5, 0.8333, 0.1729], ["Si", 0.5, 0.3333, 0.1729], ["Si", 0.6667, 0.6667, 0.1729], ["Si", 0.8333, 0.0, 0.1729], ["Si", 0.6667, 0.1667, 0.1729], ["Si", 0.8333, 0.5, 0.1729], ["Si", 0.0, 0.8333, 0.1729], ["Si", 0.0, 0.3333, 0.1729], ["C", 1.0, 0.5, 0.1871], ["C", 0.1667, 0.8333, 0.1871], ["C", 0.0, 0.0, 0.1871], ["C", 0.1667, 0.3333, 0.1871], ["C", 0.3333, 0.6667, 0.1871], ["C", 0.3333, 0.1667, 0.1871], ["C", 0.5, 0.5, 0.1871], ["C", 0.6667, 0.8333, 0.1871], ["C", 0.5, 1.0, 0.1871], ["C", 0.6667, 0.3333, 0.1871], ["C", 0.8333, 0.6667, 0.1871], ["C", 0.8333, 0.1667, 0.1871], ["Si", 1.0, 0.5, 0.2305], ["Si", 0.1667, 0.8333, 0.2305], ["Si", 0.0, 0.0, 0.2305], ["Si", 0.1667, 0.3333, 0.2305], ["Si", 0.3333, 0.6667, 0.2305], ["Si", 0.3333, 0.1667, 0.2305], ["Si", 0.5, 0.5, 0.2305], ["Si", 0.6667, 0.8333, 0.2305], ["Si", 0.5, 1.0, 0.2305], ["Si", 0.6667, 0.3333, 0.2305], ["Si", 0.8333, 0.6667, 0.2305], ["Si", 0.8333, 0.1667, 0.2305], ["C", 0.1667, 0.6667, 0.2449], ["C", 0.3333, 0.0, 0.2449], ["C", 0.1667, 0.1667, 0.2449], ["C", 0.3333, 0.5, 0.2449], ["C", 0.5, 0.8333, 0.2449], ["C", 0.5, 0.3333, 0.2449], ["C", 0.6667, 0.6667, 0.2449], ["C", 0.8333, 0.0, 0.2449], ["C", 0.6667, 0.1667, 0.2449], ["C", 0.8333, 0.5, 0.2449], ["C", 0.0, 0.8333, 0.2449], ["C", 0.0, 0.3333, 0.2449], ["H", 0.1667, 0.6667, 0.2694], ["H", 0.3333, 0.0, 0.2694], ["H", 0.1667, 0.1667, 0.2694], ["H", 0.3333, 0.5, 0.2694], ["H", 0.5, 0.8333, 0.2694], ["H", 0.5, 0.3333, 0.2694], ["H", 0.6667, 0.6667, 0.2694], ["H", 0.8333, 0.0, 0.2694], ["H", 0.6667, 0.1667, 0.2694], ["H", 0.8333, 0.5, 0.2694], ["H", 0.0, 0.8333, 0.2694], ["H", 0.0, 0.3333, 0.2694], ["O", 0.3831, 0.9332, 0.7305], ["Hf", 0.5623, 0.5664, 0.8713], ["Hf", 0.1618, 0.4266, 0.8652], ["O", 0.6504, 0.3111, 0.9618], ["Hf", 0.9709, 0.746, 0.877], ["O", 0.6586, 0.8346, 0.6656], ["O", 0.465, 0.3346, 0.7852], ["O", 0.8107, 0.6016, 0.7218], ["O", 0.298, 0.1457, 0.726], ["Hf", 0.7587, 0.0803, 0.8714], ["O", 0.1712, 0.8597, 0.8525], ["O", 0.3476, 0.7968, 0.9065], ["O", 0.8218, 0.6482, 0.6635], ["O", 0.3818, 0.8576, 0.7858], ["Hf", 0.368, 0.2452, 0.8255], ["Hf", 0.3634, 0.4353, 0.9286], ["O", 0.182, 0.4847, 0.914], ["Hf", 0.1122, 0.058, 0.7016], ["O", 0.0269, 0.3919, 0.8279], ["O", 0.9632, 0.081, 0.7252], ["O", 0.1659, 0.346, 0.6663], ["Hf", 0.3725, 0.946, 0.8722], ["O", 0.1565, 0.2175, 0.9174], ["Hf", 0.563, 0.9764, 0.7596], ["O", 0.6863, 0.6259, 0.7888], ["O", 0.0091, 0.5186, 0.6647], ["O", 0.6631, 0.8348, 0.9633], ["O", 0.8357, 0.0068, 0.8403], ["O", 0.0729, 0.6128, 0.7206], ["Hf", 0.1683, 0.6621, 0.933], ["O", 0.9618, 0.2537, 0.7757], ["Hf", 0.5338, 0.8691, 0.9307], ["O", 0.9928, 0.9964, 0.664], ["O", 0.6316, 0.1318, 0.792], ["O", 0.6516, 0.334, 0.6651], ["O", 0.1598, 0.8229, 0.9601], ["Be", 0.5411, 0.5023, 0.8017], ["O", 0.9803, 0.8872, 0.9076], ["O", 0.3529, 0.4456, 0.8808], ["O", 0.9261, 0.8652, 0.7824], ["O", 0.9433, 0.2524, 0.8901], ["Hf", 0.1719, 0.3928, 0.7939], ["Hf", 0.1316, 0.4782, 0.6951], ["O", 0.5737, 0.0689, 0.9028], ["Hf", 0.507, 0.19, 0.9305], ["O", 0.5134, 0.5265, 0.6644], ["Hf", 0.7656, 0.7732, 0.9288], ["Hf", 0.0165, 0.2941, 0.9339], ["O", 0.5381, 0.659, 0.9156], ["O", 0.407, 0.5319, 0.7975], ["O", 0.9742, 0.3087, 0.7158], ["O", 0.7595, 0.6437, 0.8922], ["Hf", 0.1515, 0.0414, 0.9318], ["O", 0.8252, 0.1619, 0.6629], ["Hf", 0.7925, 0.0824, 0.7031], ["Be", 0.5761, 0.1009, 0.8281], ["O", 0.3484, 0.6874, 0.9613], ["Hf", 0.4004, 0.3457, 0.7439], ["O", 0.1571, 0.8285, 0.6634], ["Hf", 0.419, 0.7193, 0.8137], ["Hf", 0.8552, 0.6442, 0.7663], ["O", 0.9054, 0.7681, 0.8356], ["Hf", 0.7663, 0.8349, 0.812], ["O", 0.3323, 0.6554, 0.6654], ["O", 0.4442, 0.1244, 0.8435], ["O", 0.7308, 0.216, 0.8438], ["O", 0.2174, 0.5913, 0.7843], ["O", 0.3135, 0.6237, 0.7227], ["O", 0.5047, 0.0011, 0.9614], ["O", 0.488, 0.35, 0.9126], ["O", 0.2793, 0.6228, 0.8483], ["O", 0.8218, 0.6822, 0.9615], ["Hf", 0.8382, 0.3032, 0.8028], ["O", 0.0554, 0.8704, 0.7178], ["O", 0.1883, 0.3512, 0.9644], ["O", 0.321, 0.1457, 0.6677], ["O", 0.2008, 0.3253, 0.7504], ["O", 0.0792, 0.7441, 0.7761], ["O", 0.498, 0.0128, 0.6659], ["O", 0.3106, 0.0408, 0.9065], ["O", 0.2173, 0.0818, 0.8016], ["Hf", 0.6469, 0.4873, 0.6921], ["O", 0.6563, 0.1338, 0.7238], ["O", 0.9977, 0.9973, 0.9633], ["O", 0.214, 0.3077, 0.8333], ["O", 0.5182, 0.5411, 0.721], ["O", 0.5894, 0.7161, 0.8417], ["O", 0.6195, 0.8569, 0.7877], ["O", 0.8544, 0.1762, 0.9624], ["O", 0.3326, 0.1557, 0.962], ["O", 0.5546, 0.3183, 0.7202], ["O", 0.8361, 0.4688, 0.7853], ["Be", 0.0227, 0.2392, 0.7427], ["O", 0.7252, 0.9326, 0.9075], ["Hf", 0.2357, 0.7302, 0.7511], ["Hf", 0.0927, 0.8801, 0.8084], ["Hf", 0.5002, 0.6987, 0.6969], ["O", 0.4928, 0.4959, 0.9645], ["O", 0.0201, 0.4868, 0.9606], ["O", 0.6256, 0.879, 0.7232], ["Hf", 0.463, 0.1119, 0.7014], ["Hf", 0.9988, 0.7024, 0.6914], ["O", 0.5478, 0.4411, 0.8367], ["O", 0.5255, 0.9394, 0.8452], ["O", 0.037, 0.6305, 0.8987]]}, "definitions": "The barrier for holes is the channel's valence edge less the insulator's, and that for electrons is the insulator's conduction edge less the channel's. By our own rule, the glass's valence edge passes over one filled level for every 20 anions, which in oxides usually puts it 0.2 to 0.7 eV under the highest, and with nitrogen can put it further. Its conduction edge passes over up to as many empty levels that are spread over fewer than ten atoms.", "run_times": ["r²SCAN and HSE06 on the channel's crystal (8 atoms): 8 s on 16 vCPUs (Intel Xeon).", "melt, quench and vibrations of the glass with PET-MAD, 6 runs (104 atoms): 2,281 to 2,843 s each on 4 vCPUs (AMD EPYC).", "r²SCAN relaxation of the glass in the DFT code, 6 runs (104 atoms): 133 to 531 s each on 16 vCPUs (AMD EPYC).", "levels of the glass in the DFT code, once with HSE06 and twice with dielectric-dependent PBE0, 6 runs (104 atoms): 481 to 760 s each on 16 vCPUs (AMD EPYC).", "melt and quench of the insulator on the channel with PET-MAD, 10 runs (273 atoms): 1,075 to 2,692 s each on 16 vCPUs (AMD EPYC).", "r²SCAN relaxation of the stack in the DFT code, 10 runs (369 atoms): 225 to 650 s each on 16 vCPUs (AMD EPYC, Intel Xeon)."]}